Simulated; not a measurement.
{"formula": "CaLa3", "space_group": "P4/mmm", "property": "a calculation that gave no result", "of": {"calculation": "the spins' linear response", "settings": {"transition": "Néel", "functional": "r2SCAN"}}, "method": {"name": "the spins' linear response, for the crystal as relaxed in r²SCAN", "program": "dft"}, "caution": "The crystal's structure or ground state is in some doubt; see the notes after the results.", "structure": {"cell": {"a": 3.774, "c": 11.063}, "sites": [["Ca", "1a", 0, 0, 0], ["La", "1b", 0, 0, 0.5], ["La", "2h", 0.5, 0.5, 0.2661]], "relaxed_in": "r²SCAN", "starting_structure": "a calculated one from the Alexandria database"}, "ground_state": {"method": "r²SCAN", "program": "dft", "energy_above_hull_meV_per_atom": 21, "magnetic_order": "antiferromagnetic"}, "notes_on_the_results": {"notes": ["The calculation in r²SCAN gave no ordering temperature. The response couldn't be completed, as happens where a moment dies on the finer mesh or the state is unstable, so there are no values.", "The remaining notes are on the crystal's structure and ground state.", "Only some starts reach its moments, and DFT often gives such a metal moments that the real one lacks, so this one's may not be real."]}, "run_times": {"this_calculation": ["r²SCAN single point (8 atoms, 48 k-points, spin-polarised, light settings): 30 s on 4 vCPUs (Intel Xeon).", "r²SCAN single point with exchange couplings, stopped by an error (8 atoms, 455 k-points, spin-polarised): 88 s on 16 vCPUs (AMD EPYC).", "Together these used 25 vCPU-minutes."]}}